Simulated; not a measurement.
{"formula": "Co3InSnS2", "space_group": "R-3m", "property": "Seebeck coefficient against doping and temperature", "of": {"carriers": "electrons"}, "method": {"name": "Boltzmann equation at a constant relaxation time, on r²SCAN's bands with spin–orbit coupling", "program": "The DFT code and BoltzTraP2 26.3.1", "known_error": "In our tests on 18 doped crystals with gaps under 1 eV in r²SCAN, it missed 76 measured coefficients by 24 μV/K in the median, and nine in ten by under 100."}, "notes": ["BoltzTraP2 interpolated the bands from 250 k-points that symmetry leaves distinct, and misses further points near the edges by about 1 meV.", "The undoped values hang on the gap, and the coefficient above all on the assumption that electrons and holes have the same relaxation time.", "Each mass is that of one parabolic band with as many electrons and the same conductivity or Seebeck coefficient. Those are of the electrons alone, and count the undoped crystal's own among them.", "The values without an axis are for grains of all orientations side by side.", "While one sign of carrier conducts, the coefficient depends on how the relaxation time changes with energy, and not on its length. The second set of values has scattering in proportion to the density of states, which in doped crystals missed measurements by more, nearly always falling short, and sometimes had the wrong sign.", "Doping only moves the Fermi level in the static crystal's bands, which is crude at 10²¹ per cm³. Phonon drag and polarons are left out, and whether the crystal can be so doped or so heated isn't calculated.", "The remaining notes are on the crystal's structure and ground state.", "r²SCAN puts the magnetic metals Cr, Fe and Co too low in energy beside many of their compounds, so this crystal's energy above the hull may be too high."], "caution": "Some of these results are doubtful; see the notes after them.", "structure": {"cell": {"a": 5.252, "c": 13.528}, "sites": [["Co", "9d", 0.5, 0, 0.5], ["In", "3a", 0, 0, 0], ["Sn", "3b", 0, 0, 0.5], ["S", "6c", 0, 0, 0.279]], "relaxed_in": "r²SCAN", "starting_structure": "a calculated one from the Materials Project"}, "values": {"net_doping_per_cm3": [1e+18, 1e+19, 1e+20, 1e+21], "seebeck_coefficient_microvolt_per_K": {"300 K": [17, -473, -368, -180], "600 K": [68, 46, -161, -229], "900 K": [33, 29, -14, -198]}, "seebeck_coefficient_with_scattering_by_density_of_states_microvolt_per_K": {"300 K": [391, -113, -322, -157], "600 K": [218, 216, 128, -204], "900 K": [137, 136, 124, -89]}, "seebeck_coefficient_by_axis_microvolt_per_K": {"a": {"300 K": [42, -483, -388, -199], "600 K": [63, 41, -173, -243], "900 K": [27, 22, -23, -212]}, "c": {"300 K": [-3, -465, -352, -164], "600 K": [72, 52, -148, -214], "900 K": [40, 36, -4, -182]}}, "conductivity_over_relaxation_time_1e18_per_ohm_m_s": {"300 K": [0.076, 0.15, 1.3, 13], "600 K": [2.2, 2.1, 2.2, 12], "900 K": [7.2, 7.2, 7.0, 13]}, "conductivity_over_relaxation_time_by_axis_1e18_per_ohm_m_s": {"a": {"300 K": [0.052, 0.094, 0.84, 8.7], "600 K": [1.6, 1.6, 1.7, 9.2], "900 K": [5.6, 5.6, 5.5, 10]}, "c": {"300 K": [0.12, 0.25, 2.2, 20], "600 K": [3.3, 3.2, 3.4, 18], "900 K": [10, 10, 10, 17]}}, "undoped_seebeck_coefficient_microvolt_per_K": {"300 K": 142, "600 K": 70, "900 K": 33}, "undoped_seebeck_coefficient_with_scattering_by_density_of_states_microvolt_per_K": {"300 K": 414, "600 K": 218, "900 K": 137}, "undoped_seebeck_coefficient_by_axis_microvolt_per_K": {"a": {"300 K": 165, "600 K": 66, "900 K": 27}, "c": {"300 K": 122, "600 K": 74, "900 K": 40}}, "undoped_conductivity_over_relaxation_time_1e18_per_ohm_m_s": {"300 K": 0.08, "600 K": 2.2, "900 K": 7.2}, "undoped_conductivity_over_relaxation_time_by_axis_1e18_per_ohm_m_s": {"a": {"300 K": 0.055, "600 K": 1.6, "900 K": 5.6}, "c": {"300 K": 0.13, "600 K": 3.3, "900 K": 10}}, "undoped_carriers_of_each_sign_per_cm3": {"300 K": 1.9e+18, "600 K": 5.8e+19, "900 K": 2.4e+20}, "fermi_level_above_the_conduction_band_bottom_eV": {"300 K": [-0.14, -0.11, -0.05, 0.03], "600 K": [-0.17, -0.17, -0.13, -0.02], "900 K": [-0.19, -0.19, -0.17, -0.07]}, "conductivity_mass_in_electron_masses": {"300 K": [2.2, 2.2, 2.2, 2.2], "600 K": [2.3, 2.3, 2.3, 2.4], "900 K": [2.5, 2.5, 2.5, 2.6]}, "seebeck_mass_in_electron_masses": {"300 K": [8.1, 8.1, 8.1, 8.1], "600 K": [6.7, 6.7, 6.7, 6.4], "900 K": [5.3, 5.3, 5.3, 5.1]}, "highest_power_factor_over_relaxation_time_1e10_W_per_m_K2_s": {"300 K": 41, "600 K": 63, "900 K": 50}, "doping_at_that_power_factor_per_cm3": {"300 K": 1e+21, "600 K": 1e+21, "900 K": 1e+21}, "seebeck_coefficient_at_that_power_factor_microvolt_per_K": {"300 K": -180, "600 K": -229, "900 K": -198}, "gap_of_these_bands_eV": 0.25}, "ground_state": {"method": "r²SCAN", "program": "dft", "energy_above_hull_meV_per_atom": 34, "magnetic_order": "none"}, "notes_on_the_results": {"notes": ["The undoped crystal's own electrons and holes change the coefficient by 10 μV/K or more up to 10¹⁹ per cm³ at 300 K, up to 10²⁰ at 600 K and up to 10²¹ at 900 K, and the second set's often at heavier doping and lower temperature too. Those values, of which some even have their sign reversed, hang on the gap, and on giving electrons and holes the same relaxation time. r²SCAN usually makes a gap too narrow. HSE06 gives these bands a gap of 0.62 eV.", "The bands have a gap of 0.25 eV, against a gap of 0.25 eV without spin–orbit coupling.", "Within 0.3 eV of their bottom, the conduction bands have minima at the zone-boundary point k = (0, 0.5, 1) (3 valleys) and at Γ (one valley, shared by 2 bands, 0.27 eV higher). Here k is in the reciprocal axes of the conventional cell. Valleys with a barrier of under 15 meV between them count as one.", "The highest power factor is sought among the dopings of 10¹⁷ to 10²¹ per cm³ that give the coefficient the carriers' own sign, and leave the Fermi level within 0.5 eV of the gap. At 300, 600 and 900 K it is still rising at one of those limits.", "The remaining notes are on the crystal's structure and ground state.", "In r²SCAN, a gap as narrow as this crystal's is often half the real one, or less."]}, "run_times": {"this_property": ["r²SCAN+SOC single point with band energies, 3 runs (7 atoms, 6×6×6 k-mesh): from 9 s (bands at 44 k-points) to 27 s (bands at 210 k-points) on 16 vCPUs (AMD EPYC), summing to 50 s.", "BoltzTraP2, band interpolation and Boltzmann transport (7 atoms, 11 bands, 250 irreducible k-points): 8 s on 4 vCPUs (AMD EPYC).", "BoltzTraP2, band interpolation and search for valleys (7 atoms, 11 bands, 250 irreducible k-points): 3 s on 4 vCPUs (AMD EPYC).", "Together these used 14 vCPU-minutes."]}}